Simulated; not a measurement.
{"formula": "MgPd14Cu", "space_group": "Amm2", "property": "Bader charges", "method": {"name": "r²SCAN, with Bader's analysis of the density", "program": "our DFT code", "known_error": "In our tests on over 100 crystals, our DFT code's and VASP's mean charges of an element differed by 0.01 e in the median, and by about 0.3 e at most, in perchlorates, where our DFT code's match a calculation with all the electrons."}, "notes": ["Sites are numbered by element in the order of the structure's list, and are given only where an element's atoms differ by 0.05 e or more.", "A Bader charge is not an oxidation state: in a salt it's usually smaller, and in an alloy it also counts how the atoms share the space.", "Our own script averages the atoms' charges, and gives any maximum of the density on a bond between two like atoms of a non-metal or metalloid to those atoms.", "Electrons between the atoms, as in an electride, count as an atom's unless the density has a maximum there."], "caution": "The crystal's structure or ground state is in some doubt; see the notes after the results.", "structure": {"cell": {"a": 9.036, "b": 5.523, "c": 9.503}, "sites": [["Mg", "2a", 0, 0, 0], ["Pd", "2b", 0.5, 0, 0.1664], ["Pd", "2b", 0.5, 0, 0.6659], ["Pd", "4c", 0.2455, 0, 0.3342], ["Pd", "4c", 0.2491, 0, 0.8333], ["Pd", "4d", 0, 0.2498, 0.7506], ["Pd", "4e", 0.5, 0.2495, 0.4165], ["Pd", "8f", 0.2444, 0.2487, 0.582], ["Cu", "2a", 0, 0, 0.5]], "relaxed_in": "r²SCAN", "starting_structure": "a calculated one from the Alexandria database"}, "values": {"mean_charges_e": {"Mg": 1.62, "Pd": -0.12, "Cu": 0.13}, "charges_of_unlike_sites_e": {"Pd1": -0.01, "Pd2": 0.0, "Pd3": -0.04, "Pd4": -0.14, "Pd5": -0.31, "Pd6": -0.02, "Pd7": -0.18}, "mean_basin_volumes_Å3": {"Mg": 5.3, "Pd": 15.7, "Cu": 12.6}}, "ground_state": {"method": "r²SCAN", "program": "our DFT code", "energy_above_hull_meV_per_atom": 27, "magnetic_order": "ferromagnetic", "kind_of_order_is_decided_in_this_method": false}, "notes_on_the_results": {"notes": ["The remaining notes are on the crystal's structure and ground state.", "The magnetic order is undecided, since the lowest states are too close to rank with confidence. DFT often gives a metal weak moments that the real one lacks, so this one's may not be real."]}, "run_times": {"this_property": ["Our DFT code, r²SCAN single point with Bader charges (16 atoms, 960 k-points, spin-polarised): 5.6 min on 16 vCPUs (Intel Xeon)."]}}